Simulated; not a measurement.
{"series": "Ag in the voids of amorphous Ti–Si–N with 43 to 50% N", "what_changes": "the share of Si", "about": "These values are gathered from the members' own records, and the series may have further members that aren't given here. A pair of members is compared in the methods that have both. The methods disagree on it if two put it in opposite orders, each by more than any stated margin, and it's otherwise too close to tell if one is within that margin. Signs are counted likewise. A percentage is null where the mean size is within the margin. Agreement between methods doesn't show that they're right.", "quantities": [{"quantity": "the mean solution energy of an extra atom that was put into a void, against its element, in eV", "methods_and_checks": ["Plane-wave PAW DFT, on paths that a learned potential proposed, in cells of 100 to 120 atoms that learned potentials quenched. The other methods are single points on them, and PBEsol's and RPBE's are scaled to their own volumes. This missed its check. It rests on three loose measurements of Cu's activation energy, with a mark of 25% on average. The last probably includes the energy of solution, and our mean top over the element is 58% under it. We found no value that we could use for amorphous Ta–N, Ta–Si–N, Ti–Si–N, W–N or a carbide. In 32 scored cases in metallic glasses the same barrier was on average 53% off, and too low in all. So these single hops' barriers and rates shouldn't be taken for those of long-range diffusion. No solution energy was checked. Sites differ, so in nitrides and carbides a case's mean solution energy has a standard error of about 0.24 eV (34% of its typical size), and its mean barrier one of 0.23 eV (18%). In other hosts those are 0.16 eV (26%) and 0.18 eV (16%)."], "members": [{"member": "amorphous TiN", "note": "In 2 of 4 places it took a host atom's site. Its record has doubts on 2 of 4 places.", "r²SCAN": 2.03, "PBEsol": 1.71}, {"member": "amorphous Ti₄₂Si₈N₅₀", "note": "Its record has doubts on 2 of 6 places.", "r²SCAN": 0.94, "PBEsol": 0.79, "RPBE": 1.12}, {"member": "amorphous Ti₃₅Si₂₂N₄₃"}]}, {"quantity": "the mean barrier of the lowest single hop that was found from where it came to rest, in eV", "methods_and_checks": ["Plane-wave PAW DFT, on paths that a learned potential proposed, in cells of 100 to 120 atoms that learned potentials quenched. The other methods are single points on them, and PBEsol's and RPBE's are scaled to their own volumes. This missed its check. It rests on three loose measurements of Cu's activation energy, with a mark of 25% on average. The last probably includes the energy of solution, and our mean top over the element is 58% under it. We found no value that we could use for amorphous Ta–N, Ta–Si–N, Ti–Si–N, W–N or a carbide. In 32 scored cases in metallic glasses the same barrier was on average 53% off, and too low in all. So these single hops' barriers and rates shouldn't be taken for those of long-range diffusion. No solution energy was checked. Sites differ, so in nitrides and carbides a case's mean solution energy has a standard error of about 0.24 eV (34% of its typical size), and its mean barrier one of 0.23 eV (18%). In other hosts those are 0.16 eV (26%) and 0.18 eV (16%)."], "members": [{"member": "amorphous TiN", "note": "In 2 of 4 places it took a host atom's site. Its record has doubts on 2 of 4 places.", "r²SCAN": 1.83, "PBEsol": 1.86, "RPBE": 1.64}, {"member": "amorphous Ti₄₂Si₈N₅₀", "note": "Its record has doubts on 2 of 6 places.", "PBEsol": 1.82, "RPBE": 1.83}, {"member": "amorphous Ti₃₅Si₂₂N₄₃"}]}, {"quantity": "the mean energy at that hop's top, against the guest's element, in eV", "methods_and_checks": ["Plane-wave PAW DFT, on paths that a learned potential proposed, in cells of 100 to 120 atoms that learned potentials quenched. The other methods are single points on them, and PBEsol's and RPBE's are scaled to their own volumes. This missed its check. It rests on three loose measurements of Cu's activation energy, with a mark of 25% on average. The last probably includes the energy of solution, and our mean top over the element is 58% under it. We found no value that we could use for amorphous Ta–N, Ta–Si–N, Ti–Si–N, W–N or a carbide. In 32 scored cases in metallic glasses the same barrier was on average 53% off, and too low in all. So these single hops' barriers and rates shouldn't be taken for those of long-range diffusion. No solution energy was checked. Sites differ, so in nitrides and carbides a case's mean solution energy has a standard error of about 0.24 eV (34% of its typical size), and its mean barrier one of 0.23 eV (18%). In other hosts those are 0.16 eV (26%) and 0.18 eV (16%)."], "members": [{"member": "amorphous TiN", "note": "In 2 of 4 places it took a host atom's site. Its record has doubts on 2 of 4 places.", "r²SCAN": 3.86, "PBEsol": 3.57, "RPBE": 3.66}, {"member": "amorphous Ti₄₂Si₈N₅₀", "note": "Its record has doubts on 2 of 6 places.", "r²SCAN": 2.94, "PBEsol": 2.61, "RPBE": 2.96}, {"member": "amorphous Ti₃₅Si₂₂N₄₃"}]}]}